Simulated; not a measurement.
{"formula": "BaBi2O4", "space_group": "C2/m", "property": "Seebeck coefficient against doping and temperature", "of": {"carriers": "holes"}, "method": {"name": "Boltzmann equation at a constant relaxation time, on r²SCAN's bands with spin–orbit coupling and without rVV10", "program": "The DFT code and BoltzTraP2 26.3.1", "known_error": "In our only tests with gaps over 1 eV in r²SCAN, on three oxides and TiCoSb, whose gaps reach 2.2 eV, it fell short of all 14 measured coefficients, typically by a third. Our checks add no k-points between the lines that a note describes, so a value can occasionally be off by several times what they show, above all where many bands cross near an edge, as in a supercell."}, "notes": ["Each mass is that of one parabolic band with as many holes and the same conductivity or Seebeck coefficient.", "The values without an axis are for grains of all orientations side by side. In so low a symmetry the axes are the conductivity's principal ones, which are found anew at each doping and temperature.", "While one sign of carrier conducts, the coefficient depends on how the relaxation time changes with energy, and not on its length. The second set of values has scattering in proportion to the density of states, which in doped crystals missed measurements by more, nearly always falling short, and sometimes had the wrong sign.", "The highest power factor is sought among the dopings of 10¹⁷ to 10²¹ per cm³ that give the coefficient the carriers' own sign, and leave the Fermi level within 0.5 eV of the gap.", "Doping only moves the Fermi level in the static crystal's bands, which is crude at 10²¹ per cm³. Phonon drag and polarons are left out, and whether the crystal can be so doped or so heated isn't calculated.", "The remaining notes are on the crystal's structure and ground state.", "Without spin–orbit coupling, a wide gap in r²SCAN+rVV10 of an oxide of Bi is typically within about 10% of the measured edge of absorption.", "With spin–orbit coupling a gap in r²SCAN+rVV10 is usually too narrow, so it needn't be nearer the real one than the gap without."], "caution": "The crystal's structure or ground state is in some doubt; see the notes after the results.", "structure": {"cell": {"a": 19.614, "b": 4.425, "c": 6.076, "beta": 91.65}, "sites": [["Ba", "4i", 0.232, 0, 0.2672], ["Bi", "4i", 0.0993, 0, 0.8142], ["Bi", "4i", 0.4296, 0, 0.736], ["O", "4i", 0.0843, 0, 0.165], ["O", "4i", 0.2022, 0, 0.8403], ["O", "4i", 0.3367, 0, 0.5785], ["O", "4i", 0.4033, 0, 0.0739]], "relaxed_in": "r²SCAN+rVV10", "starting_structure": "a calculated one, made by putting other elements into a structure from the Materials Project or the Crystallography Open Database and relaxing it with the learned potential PET-OMat"}, "values": {"net_doping_per_cm3": [1e+18, 1e+19, 1e+20, 1e+21], "seebeck_coefficient_microvolt_per_K": {"300 K": [677, 479, 286, 120], "600 K": [755, 557, 359, 164], "900 K": [789, 590, 392, 194]}, "seebeck_coefficient_with_scattering_by_density_of_states_microvolt_per_K": {"300 K": [593, 395, 202, 53], "600 K": [701, 503, 306, 126], "900 K": [754, 556, 358, 167]}, "seebeck_coefficient_by_axis_microvolt_per_K": {"best conducting": {"300 K": [671, 473, 280, 111], "600 K": [745, 546, 348, 152], "900 K": [781, 582, 384, 186]}, "second": {"300 K": [700, 503, 317, 159], "600 K": [790, 591, 393, 194], "900 K": [809, 610, 412, 210]}, "third": {"300 K": [669, 470, 270, 81], "600 K": [724, 525, 327, 133], "900 K": [770, 571, 373, 179]}}, "conductivity_over_relaxation_time_1e18_per_ohm_m_s": {"300 K": [0.012, 0.12, 1.2, 9.2], "600 K": [0.0076, 0.076, 0.75, 6.4], "900 K": [0.0055, 0.055, 0.54, 4.8]}, "conductivity_over_relaxation_time_by_axis_1e18_per_ohm_m_s": {"best conducting": {"300 K": [0.023, 0.23, 2.2, 17], "600 K": [0.014, 0.14, 1.3, 11], "900 K": [0.0093, 0.093, 0.91, 8.0]}, "second": {"300 K": [0.0078, 0.078, 0.77, 7.5], "600 K": [0.0066, 0.066, 0.65, 6.3], "900 K": [0.0054, 0.054, 0.53, 5.1]}, "third": {"300 K": [0.0054, 0.054, 0.52, 3.3], "600 K": [0.0027, 0.027, 0.26, 2.0], "900 K": [0.0017, 0.017, 0.17, 1.4]}}, "fermi_level_below_the_valence_band_top_eV": {"300 K": [-0.14, -0.08, -0.02, 0.06], "600 K": [-0.35, -0.23, -0.11, 0.02], "900 K": [-0.57, -0.4, -0.22, -0.03]}, "conductivity_mass_in_electron_masses": {"300 K": [2.3, 2.3, 2.4, 3.1], "600 K": [3.7, 3.7, 3.8, 4.4], "900 K": [5.2, 5.2, 5.2, 5.8]}, "seebeck_mass_in_electron_masses": {"300 K": [4.1, 4.2, 4.2, 4.5], "600 K": [3.8, 3.8, 3.8, 3.5], "900 K": [3.3, 3.3, 3.3, 3.0]}, "highest_power_factor_over_relaxation_time_1e10_W_per_m_K2_s": {"300 K": 14, "600 K": 18, "900 K": 18}, "doping_at_that_power_factor_per_cm3": {"300 K": 6e+20, "600 K": 7e+20, "900 K": 1e+21}, "seebeck_coefficient_at_that_power_factor_microvolt_per_K": {"300 K": 159, "600 K": 190, "900 K": 197}, "gap_of_these_bands_eV": 2.92}, "ground_state": {"method": "r²SCAN+rVV10", "program": "dft", "energy_above_hull_meV_per_atom": 0, "magnetic_order": "none"}, "notes_on_the_results": {"notes": ["The bands have a gap of 2.92 eV, against a gap of 3.09 eV without spin–orbit coupling.", "Within 0.3 eV of their top, the valence bands have maxima at a point near k = (0.01, 0.37, −0.5) (2 valleys), at the zone-boundary point k = (1, 0, −0.5) (one valley, 0.05 eV lower), at the zone-boundary point k = (1, 0, 0) (one valley, 0.25 eV lower) and at a point near k = (0.39, 0.35, 0) (2 valleys, 0.26 eV lower). Here k is in the reciprocal axes of the conventional cell. Valleys with a barrier of under 15 meV between them count as one. Where two bands cross, the interpolation can make the crossing look like a valley.", "The sums count the calculated bands' states within 1.2 eV of the band edges, with BoltzTraP2's limit on the Fermi function's argument (fd._FD_XMAX) set to 60. For the second set, our script finds the mean squared velocity at each energy in bins of 0.005 meV, on up to eight randomly shifted k-meshes.", "BoltzTraP2 interpolated the bands from 1,422 k-points that symmetry leaves distinct, and misses further points near the edges by about 1 meV. The crystal's lattice planes lie up to 9.8 Å apart, so each k-point near a band edge was put on a line of 16 across the zone, at right angles to those planes. As a check, the sums were repeated with lines of half as many, and with a Fourier series that is smoother from one line to the next, each time with other random shifts. That changes the given tables of Seebeck coefficients and conductivities by 1% or less, with a coefficient's size taken as at least 86 μV/K and at most 500.", "The remaining notes are on the crystal's structure and ground state.", "The crystal's relaxation moved far from the starting structure."]}, "run_times": {"this_property": ["r²SCAN single point (14 atoms, 36 k-points): 8 s on 4 vCPUs (AMD EPYC 9R45).", "r²SCAN single point (14 atoms, 144 k-points): 12 s on 16 vCPUs (AMD EPYC).", "r²SCAN single point with band energies, 3 runs (14 atoms, 36 k-points): from 19 s (bands at 41 k-points) to 29 s (bands at 90 k-points) on 4 vCPUs (Intel Xeon), summing to 73 s.", "r²SCAN+SOC single point with band energies, 8 runs (14 atoms, 36 k-points): from 24 s (bands at 46 k-points) to 1.8 min (bands at 212 k-points) on 16 vCPUs, summing to 9.4 min.", "BoltzTraP2, band interpolation and Boltzmann transport, 3 runs (14 atoms, 15 bands): from 26 s (721 irreducible k-points) to 41 s (1,422 irreducible k-points) on 4 vCPUs (Intel Xeon), summing to 96 s.", "BoltzTraP2, band interpolation and search for valleys (14 atoms, 15 bands, 364 irreducible k-points): 2 s on 4 vCPUs (AMD EPYC).", "Together these used 2.8 vCPU-hours."]}}